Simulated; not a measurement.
{"formula": "Mg2ZnSe2S", "space_group": "Cmc2_1", "property": "point defect", "of": {"defect": "interstitial H"}, "method": {"name": "HSE06 supercell at one k-point, with the atoms held where r²SCAN left them after a search in PBEsol, and corrected for its size", "program": "VASP 6.6.1, with our DFT code for the band gap and the permittivities, and pydefect 0.10.1 for the correction", "known_error": "Hydrogen's levels were 0.09 eV from measured ones on average in eight semiconductors, though in wide gaps it came out deep where a shallow state is also seen."}, "notes": ["Charges from +1 to −1 were calculated, in a supercell of 48 atoms whose images lie 9.6 Å apart. There, at one mean-value k-point, away from Γ, VASP relaxed eleven defect structures with PBEsol, and then, with r²SCAN, the best at each charge that the defect held. A relaxation stops, often at its first step in the second functional, once it is predicted to gain under 4 meV more in the first or 8 meV in the second, and that gain is counted. One that runs out of steps may have up to 50 meV left. The size correction (after Kumagai and Oba) uses a static permittivity of 7.2 to 7.8 by axis.", "Only its likeliest places were calculated, so a lower one may have been missed. Only the nearest neighbours are listed, so longer bonds may be left out.", "The remaining notes are on the crystal's structure and ground state.", "The gap in r²SCAN is typically 20 to 30% too narrow, by our tests."], "caution": "Some of these results are doubtful; see the notes after them.", "values": {"host_band_gap_eV": 3.53, "stable_charges": [1, -1], "transition_levels": [{"charges": "+1/-1", "above_valence_band_eV": 2.15, "below_conduction_band_eV": 1.38}]}, "structure": {"cell": {"a": 12.335, "b": 7.063, "c": 6.575}, "sites": [["Mg", "8b", 0.1598, 0.1744, 0], ["Zn", "4a", 0, 0.3483, 0.4813], ["Se", "8b", 0.1596, 0.1752, 0.6086], ["S", "4a", 0, 0.3472, 0.1233]], "relaxed_in": "r²SCAN", "starting_structure": "a calculated one from the Alexandria database"}, "ground_state": {"method": "r²SCAN", "program": "our DFT code", "energy_above_hull_meV_per_atom": 30, "magnetic_order": "none"}, "notes_on_the_results": {"notes": ["VASP then ran HSE06 on three of the defect's structures and on the perfect cell, with the atoms held. Those are the states that were stable in r²SCAN or might become so, and the hybrid hasn't tested any other charge. The valence-band top is the perfect cell's highest level, moved by r²SCAN's step from its k-point to the true top, and the gap of 3.5 eV is HSE06's by our DFT code.", "As the Fermi level rises through the gap, the defect's charge goes from +1 to −1. (+1/−1) lies 2.15 eV above the valence-band top and 1.38 eV below the conduction-band bottom. It takes more than one electron at once (negative U), and there the charge 0 lies 0.74 eV higher.", "Counting from the valence-band top, the study from r²SCAN's energies, in the same gap, has (+1/−1) at 2.07 eV.", "At a charge of +1, it has 1 S at 1.35 Å, and one Zn atom has moved 0.8 Å away from it. At a charge of −1, it has 1 Zn at 1.65 Å and 2 Mg at 2.06 to 2.16 Å, and one Zn atom has moved 0.9 Å towards it.", "HSE06 often makes so wide a gap too narrow, by a few tenths of an eV or, in the widest, by over 2 eV, so levels may lie further from one edge or both than is given, and one just inside the true gap may be missed."]}, "run_times": {"this_property": ["Our DFT code, r²SCAN single point (12 atoms, 36 k-points): 10 s on 4 vCPUs (AMD EPYC).", "Our DFT code, HSE06 single point (12 atoms, 3×3×3 k-mesh): 38 s on 16 vCPUs (AMD EPYC).", "Our DFT code, r²SCAN single point with band energies (12 atoms, 64 k-points, bands at 4 k-points): 14 s on 4 vCPUs (AMD EPYC).", "Our DFT code, r²SCAN DFPT Γ-point phonons, permittivity and Born charges with their ground state (12 atoms, 36 k-points, further k-points of its own for the field's response): 40 s on 16 vCPUs (AMD EPYC).", "pydefect, finite-size charge corrections, 13 runs: 2 to 4 s each on 4 vCPUs (AMD EPYC), summing to 35 s.", "Its runs, timed or not, include those on the perfect crystal, and the semilocal search for the defect's structures."]}}